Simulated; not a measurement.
{"film": "amorphous In–Ga–Zn oxide (In:Ga:Zn = 3:1:2)", "defect": "an oxygen vacancy", "method": "Plane-wave PAW DFT in VASP 6.6.1, with the potentials In_d, Ga_d_GW, Zn, O and H, at 450 eV, in a periodic amorphous cell of about 72 metal atoms, made self-consistent at the one k-point (¼, ¼, ¼). Each run begins with a rough one in PBEsol, which in a charged cell gives a BRMIX warning, as it starts from neutral atoms. Every run is a single point at a structure that r²SCAN relaxed in our DFT code, in a cell that a learned potential had quenched. A defect's structure is a minimum from a search about one site. It needn't be the lowest there, nor its charge the stable one. The cell has one defect for about 100 O, and a uniform background cancels any charge. Its O are matched to the perfect film's by the least movement, which also names any vacant site, and a distance from the defect is from the nearest of that site and its H. The O K edge is the absorption of X-rays by one O's 1s electron, in the dipole approximation, as the mean of three polarisations. The cell is made self-consistent, without spin, with a whole 1s electron or half of one taken from that O and from the cell, in the meta-GGA r²SCAN or LAK. With that density held, the empty levels are found at four special k-points. A line's energy is its level, plus the cost in total energy of the whole hole in the same functional, plus one constant for each method, which puts crystalline ZnO's highest peak at 537.6 eV, the median of seven published spectra, which span 1.1 eV. Lines are Gaussians, 1 eV wide at half height, and there are no vibrations or excitations of a second electron. Everything is for 528 to 548 eV. The edge is where the cross-section first reaches 0.25 Mb, the mean energy is weighted by it, and a peak is a maximum that stands out by 3% of the highest. An initial-state shift is the depth of r²SCAN's 1s level with no hole, less the mean in the perfect cell. For that, the levels of the half of the atoms that lie furthest from the defect are aligned with the perfect cell's. The O is the hydroxyl's, or at a vacancy the one within 4 Å whose level the vacancy changes most, up or down. It's compared with the O at the same site of the perfect film. A film's spectrum would be the mean over all its O. The initial-state shifts aren't corrected for the charged defect's periodic images or background. In, Ga and Zn count as bonded to O within 2.65, 2.35 and 2.5 Å, and to H within 2.45, 2.2 and 2.25, and H to O within 1.3.", "film's_making": "The film is modelled by 7 cubic, periodic and stoichiometric cells of 168 atoms, with no surface and no hydrogen of their own. A learned potential cooled each from a melt, at 10 K/ps from 1,900 to 700 K, at no pressure. 1 more of this film's cells was dropped for beginning to crystallise. r²SCAN relaxed the cells to zero pressure, though a cube keeps a shear stress of about 1 GPa, and aged them: it put a vacancy (neutral, and +2) or a proton at each O, or a hydride beside each metal atom, relaxed, undid that and relaxed again, and kept any form that was over 0.04 eV lower with no O–O or metal–metal bond. A wider search can still find lower ones. A sputtered or ALD film isn't made so, and its structure may differ.", "known_errors": "At three sites in r²SCAN with a whole hole, a 3×3×3 mesh in place of the four k-points changed the cross-section by 1% on average, and moved the edge and peaks by at most 0.1 eV, though a faint peak can come or go. No larger cell was tried, and no second code has repeated a spectrum.", "lab_check": "Six measured peaks of crystalline β-Ga₂O₃, In₂O₃ and Mg(OH)₂ were compared with our nearest ones. On the scale that we had fixed beforehand, from the highest peaks of ZnO and MgO, r²SCAN's with a whole hole were 1.0 eV off on average, or 30% of the peaks' spacing, which misses our bar of 15%. That matched different peaks of MgO, so after seeing the spectra we set the scale here on ZnO alone. On it the miss is 0.5 eV (15%) with a whole hole in either functional, which is no fresh test. Half a hole does as well on the oxides, but gives no separate first peak in the hydroxide. The heights weren't checked, and we found no measured spectrum of a film like these or of a defect.", "series": "O K edges: oxygen vacancies in amorphous In–Ga–Zn oxide (In:Ga:Zn = 3:1:2)", "cell": {"name": "cell 1, site 99", "atoms_with_no_defect": "In36 Ga12 Zn24 O96", "side_Å": 12.97, "film's_density_g/cm³": 6.19}, "charge": "+2", "metals_about_the_vacant_site_in_the_perfect_film": "In2Zn", "atoms_within_4_Å_of_the_defect_or_described_below,_by_their_numbers_in_this_cell,_xyz_in_Å": "the vacant site: 0.00 0.00 0.00; O 164: 1.51 1.12 -0.49; Zn 55: 0.34 1.79 0.89; In 9: 1.77 -0.95 -1.11; O 110: 0.07 -2.20 -1.00; In 6: -1.90 -1.61 -0.85; O 85: -1.55 2.22 0.47; O 82: 1.86 -1.99 1.03; O 80: 0.37 0.97 2.74; Ga 39: -2.81 1.01 1.10; O 81: -3.21 -0.06 -0.32; Zn 70: 1.35 1.81 -2.45; In 31: 2.02 -0.63 2.60; O 166: 1.44 -0.07 -3.08; In 29: 0.08 -3.19 1.17; O 92: -1.97 -2.65 1.01; O 89: -2.43 -0.18 2.48; O 98: 0.11 -1.66 3.13; Ga 47: -0.90 -0.16 3.52; O 72: -1.89 -1.11 -2.91; O 73: 3.39 0.77 1.78; O 123: 0.03 3.18 -2.28; In 23: 3.67 1.54 -0.11", "O": "atom 164", "is": "the most changed O within 4 Å", "neighbours_(and_how_many_O_each_metal_has)": "Zn at 1.92 Å (4 O), Zn at 2.08 Å (4 O), In at 2.17 Å (6 O), In at 2.24 Å (5 O)", "from_the_defect_Å": 1.94, "in_the_perfect_film": "Zn at 1.95 Å (4 O), Zn at 2.00 Å (5 O), In at 2.08 Å (5 O), Zn at 2.39 Å (5 O)", "moved_from_there_Å": 1.26, "initial-state_shift_in_r²SCAN_eV": 0.63, "of_which_the_change_from_the_perfect_film_eV": 1.37, "absorption_in_the_perfect_film": {"cross-section_in_Mb_at_every_0.5_eV_from_528_eV": {"r²SCAN, whole hole": "0.00 0.00 0.00 0.02 0.05 0.09 0.17 0.29 0.41 0.53 0.68 0.79 0.79 0.79 0.82 0.79 0.69 0.70 0.77 0.80 0.71 0.56 0.51 0.53 0.55 0.53 0.56 0.60 0.57 0.51 0.45 0.41 0.39 0.37 0.32 0.30 0.30 0.30 0.32 0.34 0.37", "r²SCAN, half a hole": "0.00 0.00 0.02 0.04 0.08 0.14 0.24 0.34 0.42 0.53 0.67 0.74 0.75 0.78 0.92 0.95 0.86 0.82 0.90 0.94 0.81 0.70 0.67 0.67 0.64 0.66 0.74 0.76 0.70 0.62 0.54 0.50 0.50 0.44 0.39 0.37 0.35 0.37 0.37 0.39 0.42", "LAK, whole hole": "0.00 0.00 0.00 0.02 0.06 0.10 0.19 0.31 0.42 0.53 0.68 0.77 0.76 0.76 0.80 0.77 0.68 0.68 0.74 0.76 0.66 0.53 0.49 0.51 0.53 0.50 0.52 0.57 0.56 0.50 0.44 0.41 0.39 0.37 0.32 0.30 0.29 0.30 0.32 0.33 0.37"}, "peaks_in_eV_(and_Mb)": {"r²SCAN, whole hole": "535.1 (0.83), 537.4 (0.80), 541.5 (0.60)", "r²SCAN, half a hole": "535.3 (0.96), 537.4 (0.94), 541.3 (0.76)", "LAK, whole hole": "535.1 (0.81), 537.3 (0.76), 539.8 (0.53), 541.7 (0.58)"}, "edge_eV": {"r²SCAN, whole hole": 531.33, "r²SCAN, half a hole": 531.06, "LAK, whole hole": 531.24}, "mean_energy_eV": {"r²SCAN, whole hole": 538.46, "r²SCAN, half a hole": 538.65, "LAK, whole hole": 538.43}}, "absorption_with_the_defect": {"cross-section_in_Mb_at_every_0.5_eV_from_528_eV": {"r²SCAN, whole hole": "0.00 0.00 0.00 0.00 0.00 0.01 0.04 0.12 0.32 0.68 1.01 1.07 1.06 1.02 0.90 0.79 0.65 0.60 0.65 0.69 0.66 0.58 0.53 0.52 0.52 0.49 0.46 0.44 0.40 0.34 0.32 0.33 0.37 0.39 0.35 0.33 0.34 0.38 0.38 0.39 0.42", "r²SCAN, half a hole": "0.00 0.00 0.00 0.00 0.01 0.03 0.08 0.18 0.38 0.64 0.84 1.02 1.20 1.15 1.05 0.93 0.80 0.78 0.82 0.83 0.81 0.77 0.71 0.65 0.64 0.63 0.62 0.57 0.48 0.42 0.39 0.42 0.46 0.42 0.38 0.38 0.41 0.42 0.44 0.45 0.45", "LAK, whole hole": "0.00 0.00 0.00 0.00 0.00 0.01 0.05 0.16 0.40 0.76 1.01 1.02 1.04 0.99 0.87 0.74 0.60 0.58 0.63 0.66 0.62 0.54 0.49 0.49 0.49 0.47 0.43 0.42 0.40 0.34 0.32 0.33 0.36 0.39 0.35 0.32 0.34 0.38 0.39 0.40 0.42"}, "peaks_in_eV_(and_Mb)": {"r²SCAN, whole hole": "533.3 (1.07), 537.5 (0.69), 544.4 (0.39)", "r²SCAN, half a hole": "534.1 (1.21), 537.5 (0.83), 543.9 (0.46)", "LAK, whole hole": "534.1 (1.04), 537.4 (0.66), 544.4 (0.39)"}, "edge_eV": {"r²SCAN, whole hole": 531.87, "r²SCAN, half a hole": 531.7, "LAK, whole hole": 531.73}, "mean_energy_eV": {"r²SCAN, whole hole": 538.34, "r²SCAN, half a hole": 538.49, "LAK, whole hole": 538.28}}, "change_from_the_perfect_film_eV": {"edge": {"r²SCAN, whole hole": 0.55, "r²SCAN, half a hole": 0.65, "LAK, whole hole": 0.49}, "mean energy": {"r²SCAN, whole hole": -0.13, "r²SCAN, half a hole": -0.16, "LAK, whole hole": -0.15}}, "run_times": ["r²SCAN ground state, with core levels and field gradients, in VASP, 2 runs (167 to 168 atoms): 511 to 529 s each on 16 vCPUs (AMD EPYC).", "r²SCAN single point with a core hole, and its absorption at that density, in VASP, 2 runs (167 to 168 atoms): 1,562 to 1,891 s each on 16 vCPUs (AMD EPYC, Intel Xeon).", "r²SCAN single point with half a core hole, and its absorption at that density, in VASP, 2 runs (167 to 168 atoms): 1,838 to 2,480 s each on 16 vCPUs (AMD EPYC, Intel Xeon).", "LAK single point with a core hole, and its absorption at that density, in VASP, 2 runs (167 to 168 atoms): 1,983 to 2,277 s each on 16 vCPUs (AMD EPYC, Intel Xeon).", "LAK ground state, with core levels and field gradients, in VASP, 2 runs (167 to 168 atoms): 736 to 781 s each on 16 vCPUs (AMD EPYC)."]}